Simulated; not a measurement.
{"film": "amorphous Ga–Zn oxide (Ga:Zn = 1:1)", "defect": "none", "method": "Plane-wave PAW DFT in VASP 6.6.1, with the potentials In_d, Ga_d_GW, Zn, O and H, at 450 eV, in a periodic amorphous cell of about 72 metal atoms, made self-consistent at the one k-point (¼, ¼, ¼). Each run begins with a rough one in PBEsol, which in a charged cell gives a BRMIX warning, as it starts from neutral atoms. Every run is a single point at a structure that r²SCAN relaxed in our DFT code, in a cell that a learned potential had quenched. The O K edge is the absorption of X-rays by one O's 1s electron, in the dipole approximation, as the mean of three polarisations. The cell is made self-consistent, without spin, with a whole 1s electron or half of one taken from that O and from the cell, in the meta-GGA r²SCAN or LAK. With that density held, the empty levels are found at four special k-points. A line's energy is its level, plus the cost in total energy of the whole hole in the same functional, plus one constant for each method, which puts crystalline ZnO's highest peak at 537.6 eV, the median of seven published spectra, which span 1.1 eV. Lines are Gaussians, 1 eV wide at half height, and there are no vibrations or excitations of a second electron. Everything is for 528 to 548 eV. The edge is where the cross-section first reaches 0.25 Mb, the mean energy is weighted by it, and a peak is a maximum that stands out by 3% of the highest. An initial-state shift is the depth of r²SCAN's 1s level with no hole, less the mean in the perfect cell. The O were drawn at random. In, Ga and Zn count as bonded to O within 2.65, 2.35 and 2.5 Å, and to H within 2.45, 2.2 and 2.25, and H to O within 1.3.", "film's_making": "The film is modelled by 8 cubic, periodic and stoichiometric cells of 162 atoms, with no surface and no hydrogen of their own. A learned potential cooled each from a melt, at 10 K/ps from 1,900 to 700 K, at no pressure. r²SCAN relaxed the cells to zero pressure, though a cube keeps a shear stress of about 1 GPa, and aged them: it put a vacancy (neutral, and +2) or a proton at each O, or a hydride beside each metal atom, relaxed, undid that and relaxed again, and kept any form that was over 0.04 eV lower with no O–O or metal–metal bond. A wider search can still find lower ones. A sputtered or ALD film isn't made so, and its structure may differ.", "known_errors": "At three sites in r²SCAN with a whole hole, a 3×3×3 mesh in place of the four k-points changed the cross-section by 1% on average, and moved the edge and peaks by at most 0.1 eV, though a faint peak can come or go. No larger cell was tried, and no second code has repeated a spectrum.", "lab_check": "Six measured peaks of crystalline β-Ga₂O₃, In₂O₃ and Mg(OH)₂ were compared with our nearest ones. On the scale that we had fixed beforehand, from the highest peaks of ZnO and MgO, r²SCAN's with a whole hole were 1.0 eV off on average, or 30% of the peaks' spacing, which misses our bar of 15%. That matched different peaks of MgO, so after seeing the spectra we set the scale here on ZnO alone. On it the miss is 0.5 eV (15%) with a whole hole in either functional, which is no fresh test. Half a hole does as well on the oxides, but gives no separate first peak in the hydroxide. The heights weren't checked, and we found no measured spectrum of a film like these or of a defect.", "series": "O K edges: perfect cells of amorphous Ga–Zn oxide (Ga:Zn = 1:1)", "cell": {"name": "cell 5", "atoms": "Ga36 Zn36 O90", "side_Å": 12.7, "film's_density_g/cm³": 5.17}, "atoms": [{"O": "atom 118", "neighbours_(and_how_many_O_each_metal_has)": "Ga at 1.85 Å (4 O), Ga at 1.96 Å (5 O), Zn at 2.01 Å (4 O), Ga at 2.18 Å (5 O)", "initial-state_shift_in_r²SCAN_eV": 0.33, "cross-section_in_Mb_at_every_0.5_eV_from_528_eV": {"r²SCAN, whole hole": "0.00 0.00 0.00 0.00 0.00 0.00 0.00 0.01 0.05 0.16 0.41 0.76 0.94 1.02 1.05 1.01 0.88 0.70 0.69 0.70 0.72 0.80 0.86 0.93 1.01 0.91 0.71 0.54 0.39 0.35 0.35 0.37 0.38 0.35 0.29 0.27 0.28 0.31 0.33 0.33 0.32"}, "peaks_in_eV_(and_Mb)": {"r²SCAN, whole hole": "534.9 (1.05), 540.0 (1.01), 544.0 (0.38)", "r²SCAN, half a hole": "535.3 (0.99), 539.7 (1.25)", "LAK, whole hole": "534.9 (1.01), 540.0 (1.00)"}, "edge_eV": {"r²SCAN, whole hole": 532.73, "r²SCAN, half a hole": 532.7, "LAK, whole hole": 532.62}, "mean_energy_eV": {"r²SCAN, whole hole": 538.82, "r²SCAN, half a hole": 539.21, "LAK, whole hole": 538.8}}, {"O": "atom 145", "neighbours_(and_how_many_O_each_metal_has)": "Ga at 1.82 Å (4 O), Ga at 1.83 Å (4 O), Zn at 1.93 Å (4 O)", "initial-state_shift_in_r²SCAN_eV": 0.09, "cross-section_in_Mb_at_every_0.5_eV_from_528_eV": {"r²SCAN, whole hole": "0.00 0.00 0.00 0.00 0.00 0.00 0.00 0.01 0.04 0.12 0.27 0.50 0.74 0.90 0.92 0.90 1.03 1.23 1.12 1.03 1.13 1.11 0.89 0.66 0.54 0.47 0.42 0.38 0.34 0.32 0.33 0.33 0.32 0.31 0.31 0.33 0.33 0.31 0.29 0.30 0.30"}, "peaks_in_eV_(and_Mb)": {"r²SCAN, whole hole": "536.6 (1.23), 538.2 (1.15)", "r²SCAN, half a hole": "536.5 (1.13), 538.4 (1.48)", "LAK, whole hole": "536.5 (1.20), 538.1 (1.08)"}, "edge_eV": {"r²SCAN, whole hole": 532.94, "r²SCAN, half a hole": 533.05, "LAK, whole hole": 532.87}, "mean_energy_eV": {"r²SCAN, whole hole": 538.71, "r²SCAN, half a hole": 539.23, "LAK, whole hole": 538.67}}, {"O": "atom 93", "neighbours_(and_how_many_O_each_metal_has)": "Zn at 1.90 Å (5 O), Zn at 1.94 Å (4 O), Zn at 1.95 Å (4 O)", "initial-state_shift_in_r²SCAN_eV": -0.51, "cross-section_in_Mb_at_every_0.5_eV_from_528_eV": {"r²SCAN, whole hole": "0.00 0.00 0.00 0.00 0.00 0.02 0.07 0.19 0.43 0.71 0.81 0.87 0.96 1.07 1.07 0.95 0.76 0.62 0.61 0.65 0.60 0.49 0.44 0.42 0.45 0.48 0.41 0.36 0.35 0.32 0.33 0.39 0.43 0.42 0.41 0.40 0.41 0.43 0.44 0.43 0.43"}, "peaks_in_eV_(and_Mb)": {"r²SCAN, whole hole": "534.7 (1.09), 537.5 (0.65), 540.4 (0.48)", "r²SCAN, half a hole": "535.0 (1.28), 540.0 (0.62), 546.4 (0.50)", "LAK, whole hole": "534.5 (1.04), 537.4 (0.65), 540.3 (0.47), 544.0 (0.42)"}, "edge_eV": {"r²SCAN, whole hole": 531.66, "r²SCAN, half a hole": 531.51, "LAK, whole hole": 531.54}, "mean_energy_eV": {"r²SCAN, whole hole": 538.44, "r²SCAN, half a hole": 538.59, "LAK, whole hole": 538.38}}, {"O": "atom 91", "neighbours_(and_how_many_O_each_metal_has)": "Ga at 1.89 Å (4 O), Ga at 1.89 Å (4 O), Zn at 2.09 Å (5 O), Zn at 2.16 Å (4 O)", "initial-state_shift_in_r²SCAN_eV": 0.54, "cross-section_in_Mb_at_every_0.5_eV_from_528_eV": {"r²SCAN, whole hole": "0.00 0.00 0.00 0.00 0.00 0.00 0.00 0.00 0.02 0.08 0.20 0.43 0.77 1.19 1.53 1.59 1.36 1.11 0.94 0.87 0.82 0.68 0.56 0.51 0.45 0.39 0.38 0.41 0.39 0.36 0.35 0.39 0.44 0.44 0.37 0.32 0.30 0.30 0.29 0.29 0.32"}, "peaks_in_eV_(and_Mb)": {"r²SCAN, whole hole": "535.3 (1.61), 544.2 (0.45)", "r²SCAN, half a hole": "535.8 (1.48), 543.9 (0.59)", "LAK, whole hole": "535.2 (1.60), 544.2 (0.44)"}, "edge_eV": {"r²SCAN, whole hole": 533.13, "r²SCAN, half a hole": 533.16, "LAK, whole hole": 533.05}, "mean_energy_eV": {"r²SCAN, whole hole": 538.56, "r²SCAN, half a hole": 538.96, "LAK, whole hole": 538.51}}, {"O": "atom 115", "neighbours_(and_how_many_O_each_metal_has)": "Ga at 1.81 Å (4 O), Ga at 1.82 Å (4 O), Zn at 2.03 Å (5 O)", "initial-state_shift_in_r²SCAN_eV": -0.14, "cross-section_in_Mb_at_every_0.5_eV_from_528_eV": {"r²SCAN, whole hole": "0.00 0.00 0.00 0.00 0.00 0.00 0.00 0.02 0.08 0.18 0.31 0.51 0.74 0.82 0.91 1.04 1.08 1.10 1.09 1.05 0.98 0.90 0.74 0.62 0.52 0.42 0.38 0.38 0.39 0.40 0.41 0.40 0.39 0.40 0.40 0.39 0.36 0.35 0.39 0.42 0.40"}, "peaks_in_eV_(and_Mb)": {"r²SCAN, whole hole": "536.5 (1.10)", "r²SCAN, half a hole": "537.5 (1.29)", "LAK, whole hole": "536.4 (1.08)"}, "edge_eV": {"r²SCAN, whole hole": 532.78, "r²SCAN, half a hole": 532.89, "LAK, whole hole": 532.67}, "mean_energy_eV": {"r²SCAN, whole hole": 538.98, "r²SCAN, half a hole": 539.44, "LAK, whole hole": 538.93}}, {"O": "atom 154", "neighbours_(and_how_many_O_each_metal_has)": "Ga at 1.83 Å (4 O), Ga at 1.83 Å (4 O), Zn at 1.95 Å (4 O)", "initial-state_shift_in_r²SCAN_eV": 0.07, "cross-section_in_Mb_at_every_0.5_eV_from_528_eV": {"r²SCAN, whole hole": "0.00 0.00 0.00 0.00 0.00 0.00 0.00 0.01 0.04 0.14 0.28 0.49 0.76 0.87 0.84 0.89 1.06 1.28 1.46 1.34 0.99 0.77 0.67 0.65 0.62 0.52 0.41 0.36 0.34 0.31 0.27 0.28 0.33 0.38 0.37 0.34 0.32 0.30 0.29 0.30 0.32"}, "peaks_in_eV_(and_Mb)": {"r²SCAN, whole hole": "537.1 (1.47), 544.7 (0.38)", "r²SCAN, half a hole": "537.3 (1.68), 544.8 (0.46)", "LAK, whole hole": "537.0 (1.41), 544.6 (0.39)"}, "edge_eV": {"r²SCAN, whole hole": 532.91, "r²SCAN, half a hole": 533.01, "LAK, whole hole": 532.9}, "mean_energy_eV": {"r²SCAN, whole hole": 538.7, "r²SCAN, half a hole": 539.23, "LAK, whole hole": 538.65}}, {"O": "atom 128", "neighbours_(and_how_many_O_each_metal_has)": "Ga at 1.80 Å (4 O), Ga at 1.84 Å (4 O), Zn at 1.96 Å (4 O)", "initial-state_shift_in_r²SCAN_eV": -0.23, "cross-section_in_Mb_at_every_0.5_eV_from_528_eV": {"r²SCAN, whole hole": "0.00 0.00 0.00 0.00 0.00 0.00 0.00 0.02 0.08 0.21 0.37 0.52 0.65 0.81 1.03 1.12 1.15 1.15 0.99 0.83 0.64 0.48 0.49 0.61 0.72 0.71 0.60 0.48 0.44 0.46 0.45 0.41 0.40 0.38 0.33 0.34 0.36 0.35 0.36 0.40 0.44"}, "peaks_in_eV_(and_Mb)": {"r²SCAN, whole hole": "536.3 (1.17), 540.2 (0.73)", "r²SCAN, half a hole": "536.7 (1.29), 540.2 (0.89)", "LAK, whole hole": "535.3 (1.14), 540.2 (0.70)"}, "edge_eV": {"r²SCAN, whole hole": 532.62, "r²SCAN, half a hole": 532.69, "LAK, whole hole": 532.57}, "mean_energy_eV": {"r²SCAN, whole hole": 539.02, "r²SCAN, half a hole": 539.44, "LAK, whole hole": 538.98}}, {"O": "atom 144", "neighbours_(and_how_many_O_each_metal_has)": "Ga at 1.85 Å (5 O), Ga at 1.97 Å (5 O), Zn at 2.00 Å (5 O)", "initial-state_shift_in_r²SCAN_eV": -0.63, "cross-section_in_Mb_at_every_0.5_eV_from_528_eV": {"r²SCAN, whole hole": "0.00 0.00 0.00 0.00 0.00 0.02 0.07 0.18 0.34 0.50 0.67 0.86 0.95 0.85 0.76 0.73 0.67 0.65 0.61 0.57 0.64 0.75 0.77 0.73 0.72 0.69 0.63 0.60 0.61 0.60 0.54 0.48 0.43 0.39 0.38 0.39 0.40 0.39 0.35 0.32 0.31"}, "peaks_in_eV_(and_Mb)": {"r²SCAN, whole hole": "534.0 (0.95), 538.8 (0.77)", "r²SCAN, half a hole": "534.0 (1.01), 538.7 (0.84), 540.2 (0.91), 542.0 (0.81)", "LAK, whole hole": "534.0 (0.95), 538.9 (0.73), 546.1 (0.41)"}, "edge_eV": {"r²SCAN, whole hole": 531.73, "r²SCAN, half a hole": 531.78, "LAK, whole hole": 531.65}, "mean_energy_eV": {"r²SCAN, whole hole": 538.88, "r²SCAN, half a hole": 539.25, "LAK, whole hole": 538.88}}], "mean_spectrum_of_those_atoms": {"cross-section_in_Mb_at_every_0.5_eV_from_528_eV": {"r²SCAN, whole hole": "0.00 0.00 0.00 0.00 0.00 0.01 0.02 0.06 0.14 0.26 0.42 0.62 0.81 0.94 1.01 1.03 1.00 0.98 0.94 0.88 0.82 0.75 0.68 0.64 0.63 0.57 0.49 0.44 0.41 0.39 0.38 0.38 0.39 0.38 0.36 0.35 0.35 0.34 0.34 0.35 0.36", "r²SCAN, half a hole": "0.00 0.00 0.00 0.00 0.00 0.01 0.03 0.08 0.16 0.25 0.37 0.52 0.68 0.79 0.90 0.97 1.01 1.06 1.10 1.11 1.05 0.97 0.91 0.89 0.84 0.74 0.66 0.59 0.53 0.51 0.50 0.50 0.48 0.45 0.43 0.42 0.41 0.40 0.40 0.40 0.40", "LAK, whole hole": "0.00 0.00 0.00 0.00 0.00 0.01 0.03 0.07 0.16 0.28 0.43 0.62 0.80 0.93 1.00 1.00 0.98 0.95 0.90 0.84 0.77 0.70 0.64 0.62 0.61 0.56 0.48 0.42 0.39 0.37 0.37 0.37 0.38 0.37 0.35 0.33 0.34 0.34 0.34 0.35 0.35"}, "peaks_in_eV_(and_Mb)": {"r²SCAN, whole hole": "535.3 (1.03)", "r²SCAN, half a hole": "537.3 (1.12)", "LAK, whole hole": "535.3 (1.01)"}, "edge_eV": {"r²SCAN, whole hole": 532.46, "r²SCAN, half a hole": 532.48, "LAK, whole hole": 532.39}, "mean_energy_eV": {"r²SCAN, whole hole": 538.77, "r²SCAN, half a hole": 539.17, "LAK, whole hole": 538.72}}, "run_times": ["r²SCAN ground state, with core levels and field gradients, in VASP (162 atoms): 818 s on 16 vCPUs (AMD EPYC).", "r²SCAN single point with a core hole, and its absorption at that density, in VASP, 8 runs (162 atoms): 1,636 to 2,612 s each on 16 vCPUs (AMD EPYC, Intel Xeon).", "r²SCAN single point with half a core hole, and its absorption at that density, in VASP, 8 runs (162 atoms): 1,658 to 2,321 s each on 16 vCPUs (AMD EPYC, Intel Xeon).", "LAK single point with a core hole, and its absorption at that density, in VASP, 8 runs (162 atoms): 1,623 to 3,387 s each on 16 vCPUs (AMD EPYC, Intel Xeon).", "LAK ground state, with core levels and field gradients, in VASP (162 atoms): 539 s on 16 vCPUs (Intel Xeon)."]}